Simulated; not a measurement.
{"formula": "Cs2CuICl6", "space_group": "I4/mmm", "property": "electric field gradients and quadrupole couplings", "method": {"name": "r²SCAN+rVV10", "program": "dft", "known_error": "In our tests on 74 crystals, 83 quadrupole couplings of various elements lay typically 10% from the measured ones, and within 25% four times in five, though small ones can be far off."}, "notes": ["The gradients are for atoms at rest. Vzz is the tensor's principal value of largest size. A coupling is the size of eQVzz/h, for the isotope's tabulated quadrupole moment Q (Stone, IAEA, INDC(NDS)-0833, 2021). A site's number counts its element's sites in the structure's order.", "Spin–orbit coupling is left out, which can move the gradients at and beside I. In our tests it moved some heavy elements' by next to nothing, and Bi's in Bi₂Se₃ by over half.", "The remaining notes are on the crystal's structure and ground state.", "The ground state's two gaps alone don't show whether spin–orbit coupling has inverted the bands.", "r²SCAN+rVV10 puts Cu's and Ag's filled d levels too high, so such a compound's gap is typically 1 to 2 eV too narrow, and can close.", "With spin–orbit coupling a gap in r²SCAN+rVV10 is usually too narrow, unless the bands are inverted, so it needn't be nearer the real one than the gap without."], "structure": {"cell": {"a": 7.612, "c": 10.676}, "sites": [["Cs", "4d", 0, 0.5, 0.25], ["Cu", "2a", 0, 0, 0], ["I", "2b", 0, 0, 0.5], ["Cl", "4e", 0, 0, 0.2638], ["Cl", "8h", 0.2051, 0.2051, 0]], "relaxed_in": "r²SCAN+rVV10", "starting_structure": "a calculated one from the Alexandria database"}, "values": {"sites": {"Cs": {"Vzz_1e21_V_per_m2": -0.42, "asymmetry": 0.0, "isotope": "133Cs", "quadrupole_coupling_size_MHz": 0.035, "highest_NQR_line_MHz": 0.008}, "Cu": {"Vzz_1e21_V_per_m2": -9.2, "asymmetry": 0.0, "Vzz_axis": "along c", "isotope": "63Cu", "quadrupole_coupling_size_MHz": 49.0, "highest_NQR_line_MHz": 24.5}, "I": {"Vzz_1e21_V_per_m2": 149, "asymmetry": 0.0, "isotope": "127I", "quadrupole_coupling_size_MHz": 2485, "highest_NQR_line_MHz": 746}, "Cl1": {"Vzz_1e21_V_per_m2": 21.5, "asymmetry": 0.0, "isotope": "35Cl", "quadrupole_coupling_size_MHz": 42.5, "highest_NQR_line_MHz": 21.3}, "Cl2": {"Vzz_1e21_V_per_m2": 21.4, "asymmetry": 0.17, "isotope": "35Cl", "quadrupole_coupling_size_MHz": 42.3, "highest_NQR_line_MHz": 21.2}}}, "ground_state": {"method": "r²SCAN+rVV10", "program": "dft", "energy_above_hull_meV_per_atom": 32, "magnetic_order": "none"}, "notes_on_the_results": {"notes": ["By Löwdin's projections, Cu's d orbitals hold 9.43 electrons, and dxy + dx²−y² − (dxz + dyz)/2 − dz² is −0.46, with z along the axis of Vzz. These counts move charge from anions to cations, so they compare only between sites with like neighbours, and to about 0.03 electron. A positive imbalance makes Vzz more positive, but uneven p orbitals, which aren't counted, often outweigh it."]}, "run_times": {"this_property": ["r²SCAN+rVV10 single point with electric field gradients (10 atoms, 5×5×5 k-mesh): 24 s on 4 vCPUs (Intel Xeon).", "r²SCAN+rVV10 single point (10 atoms, 5×5×5 k-mesh): 35 s on 4 vCPUs (Intel Xeon).", "Together these used 3.9 vCPU-minutes."]}}